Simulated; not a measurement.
{"formula": "Co2P2O7", "space_group": "P-1", "property": "band gap", "method": {"name": "HSE06, without phonons or spin–orbit coupling", "program": "dft", "known_error": "In our tests on 44 magnetic insulators of 3d metals, HSE06 missed the measured gap, mostly an edge of absorption, by 0.7 eV on average, and was usually too wide."}, "notes": ["Whether the gap is direct is judged in the zone of the magnetic cell, which is twice as large as the crystal's primitive cell and folds its bands.", "Excitations within a partly filled d shell can absorb light far below this gap.", "The remaining notes are on the crystal's structure and ground state.", "The crystal's structure is within 0.1 Å of space group C2/m.", "r²SCAN+U can choose the wrong magnetic order, or give one to a crystal that really has none."], "values": {"band_gap_eV": 4.87, "gap_type": "indirect", "least_direct_gap_eV": 4.95, "sizes_of_the_largest_moments_within_atomic_spheres_μB": {"Co": 2.64}}, "structure": {"cell": {"a": 4.496, "b": 5.278, "c": 5.306, "alpha": 103.89, "beta": 97.86, "gamma": 98.05}, "sites": [["Co", "2i", 0.4953, 0.3082, 0.6871], ["P", "2i", 0.0926, 0.7794, 0.7838], ["O", "1a", 0, 0, 0], ["O", "2i", 0.2126, 0.379, 0.376], ["O", "2i", 0.2757, 0.6173, 0.9258], ["O", "2i", 0.2803, 0.9233, 0.6241]], "relaxed_in": "r²SCAN+U (U = 2.3 eV on Co)", "starting_structure": "a calculated one from the Materials Project"}, "ground_state": {"method": "r²SCAN+U", "program": "dft", "energy_above_hull_meV_per_atom": 8, "band_gap_eV": 3.71, "magnetic_order": "antiferromagnetic"}, "notes_on_the_results": {"notes": ["The remaining notes are on the crystal's structure and ground state.", "The crystal lies 8 meV per atom above another structure of this formula, a measured one (COD 2006658) in space group P2_1/c."]}, "run_times": {"this_property": ["HSE06 single point with band energies (22 atoms, 24 k-points, bands at 6 k-points, spin-polarised): 34 s on 16 vCPUs (AMD EPYC)."]}}